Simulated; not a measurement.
{"material": "amorphous SiO₂/largely crystalline HfO₂ with an oxide layer of 75% Y and 25% Mg", "family": "dipole layers between amorphous silica and largely crystalline hafnia", "design": {"dopant": "Mg", "codopant": "Y", "share": 75}, "added_cations_1e14_per_cm2": {"Mg": 1.81, "Y": 5.44}, "method": "Learned potentials made this structure. NEP89 quenched the two films, and PET-MAD relaxed them, and then, with every mass set to 25 u, melted the middle of the stack at 5000 K, held it at 3200 K for 4.5 ps, cooled it to 1400 K in 9 ps and then to 100 K, and relaxed it. r²SCAN at 500 eV (PAW, Γ point, dipole correction) then relaxed it for up to 12 steps, towards 0.12 eV/Å. Atoms tagged 0 stayed where the potentials put them, and those tagged 2 moved as one body. The undoped stacks' and crystalline oxides' values were calculated beforehand in the DFT code, with the same PAW files. A threshold shift is the vacuum step of a blank, which is the same stack with a layer of HfO₂, less this stack's.", "check_against_measurements": "This method missed its check: for six elements, differences between mean shifts were 0.32 V off, where 0.25 was allowed and predicting no change gives 0.44. That supports a large change's direction, and not its size. The other quantities are unchecked. Measured with Y alone, in other stacks: −0.14 V for 0.1 nm of its oxide, and −0.22 V for 0.7 nm (Zheng et al., IEEE Transactions on Electron Devices, 2022).", "limits": "There is no silicon channel, gate metal or fixed charge, and the layer was put at the interface by hand. The potentials have no explicit long-range electrostatics. PET-MAD's energies favour large dipoles more than r²SCAN's do, so it probably exaggerates differences between layers. The slab's free faces can set its gap. The melt's height is fixed by an assumed volume for each oxide, which the added thickness mostly repeats.", "note": "This is one small glass. Its step scatters from glass to glass by 0.6 to 1.2 V, depending on the layer, so only the mean of many is a prediction. A state's shares are as the DFT code divides it among the atoms, and another division would give other shares.", "zero_of_the_shifts": "The blank only adds HfO₂ to HfO₂, which should shift nothing, yet its vacuum step lies 0.26 ± 0.05 V from that of the stack with no layer, for an unknown cause. So the zero of these shifts is unsure by about that much, and those from the blank were mostly more negative than the measured ones.", "threshold_shift_of_all_cells_V": {"mean": -0.417, "standard_error": 0.074, "cells": 127, "mean_from_the_stack_with_no_layer": -0.151}, "r2SCAN": {"vacuum_step_hafnia_less_silica_eV": -0.813, "slab_gap_eV": 4.376, "highest_filled_state_shares": {"O": 0.95, "Si": 0.0, "Hf": 0.03, "Y": 0.02, "Mg": 0.0}, "lowest_empty_state_shares": {"O": 0.51, "Si": 0.03, "Hf": 0.35, "Y": 0.07, "Mg": 0.04}, "threshold_shift_V": -0.241, "largest_force_left_eV_per_angstrom": 0.102, "dopants": {"Mg": {"effective_coordination_number": 4.04, "oxygen_bond_angstrom": 2.039, "share_of_its_oxygens_on_Si": 0.33, "share_of_its_oxygens_on_Hf": 0.67}, "Y": {"effective_coordination_number": 5.63, "oxygen_bond_angstrom": 2.299, "share_of_its_oxygens_on_Si": 0.07, "share_of_its_oxygens_on_Hf": 0.97}}, "Si_O_Si_bridges": 46, "oxygens_on_one_Si": 4, "O_O_bonds": 0}, "structure_from_the_learned_potentials": {"cell_angstrom": [10.5, 10.5, 29.0], "elements": "O Si O O O Si Si Si Si O O Si O O Si O O Si O O O Si O O O O O Si Si Si O O O O O Si O Si O Si O O O Si Si O O O Si Si O O Si O Si O O O O O O Si O O Si O O O O O O Si Hf O O Hf O Hf O Hf O O Hf O Hf O O O O O Hf Hf Hf O O Hf O O O Hf O Hf O Hf O O O O Hf Hf Hf Hf O Hf O O O Hf O O O O O Hf O Hf O O O O Hf O O O O Hf O O O O O Hf O O O O Y Mg O O Y O O O Y O Y Y Mg O Y O O", "tags": "0001011010000111101011011110001101000101110000011001111010000110010101112222112111222211111122212211222211112211122221122121221111122111212222111111111111111111111", "positions_angstrom": [[9.705, 2.914, 5.34], [5.353, 4.503, 6.751], [2.316, 9.972, 5.865], [6.138, 3.566, 10.647], [0.91, 6.389, 7.681], [9.137, 6.063, 11.985], [4.859, 9.384, 11.42], [0.956, 6.766, 6.082], [1.503, 6.851, 13.035], [6.154, 0.969, 7.947], [7.594, 1.298, 5.778], [10.492, 2.656, 8.491], [0.578, 3.699, 7.395], [7.721, 8.491, 10.334], [4.777, 2.757, 11.137], [1.602, 7.414, 9.961], [2.185, 9.954, 10.181], [9.18, 1.547, 6.117], [5.466, 10.006, 10.037], [6.654, 5.392, 6.372], [0.956, 3.632, 11.817], [2.397, 8.495, 10.85], [1.204, 1.643, 8.869], [10.478, 6.409, 12.759], [8.02, 7.134, 12.7], [3.914, 10.275, 12.293], [8.919, 4.454, 12.1], [7.882, 5.614, 7.377], [3.874, 9.891, 6.402], [2.011, 6.292, 8.867], [10.449, 3.714, 15.044], [6.471, 6.17, 10.083], [5.508, 2.968, 6.234], [2.427, 5.726, 12.342], [10.183, 0.298, 5.767], [0.75, 9.684, 6.331], [4.953, 0.424, 5.699], [7.794, 7.044, 9.652], [9.308, 1.839, 7.716], [2.181, 4.527, 11.252], [10.243, 0.018, 10.431], [3.584, 3.834, 11.154], [0.666, 5.363, 5.258], [6.073, 1.426, 6.381], [3.725, 6.947, 6.564], [9.153, 5.271, 6.533], [5.13, 4.514, 8.372], [1.889, 4.929, 9.7], [9.905, 3.286, 11.464], [10.303, 4.247, 6.074], [4.221, 5.457, 6.107], [9.843, 3.262, 9.844], [0.966, 0.076, 9.327], [8.57, 9.832, 12.39], [6.31, 4.649, 9.485], [3.804, 10.355, 7.966], [9.451, 1.872, 12.097], [2.442, 7.147, 5.628], [4.506, 8.368, 6.327], [0.769, 9.697, 7.964], [0.193, 8.203, 5.865], [7.622, 8.626, 11.938], [6.104, 8.852, 12.373], [7.91, 7.113, 8.028], [4.909, 0.551, 8.916], [1.724, 8.308, 12.334], [7.689, 4.542, 8.599], [4.416, 1.778, 9.87], [3.37, 6.848, 8.16], [3.96, 8.101, 10.921], [9.107, 6.396, 10.4], [9.85, 0.289, 12.001], [0.928, 6.566, 23.303], [0.919, 2.563, 21.735], [0.927, 5.089, 21.919], [4.426, 1.312, 23.315], [2.726, 9.151, 20.156], [5.961, 1.437, 16.846], [2.677, 5.415, 23.735], [1.116, 1.817, 19.621], [3.181, 1.203, 19.399], [9.987, 6.698, 19.034], [6.175, 3.975, 22.209], [6.178, 0.163, 23.741], [0.924, 1.308, 23.315], [7.924, 10.342, 21.921], [6.129, 3.842, 20.175], [2.458, 3.732, 20.0], [4.05, 8.048, 18.216], [0.25, 0.185, 16.08], [9.568, 0.08, 17.666], [4.413, 2.988, 19.286], [7.926, 6.564, 23.306], [4.422, 7.812, 21.727], [0.926, 10.344, 21.913], [9.973, 7.007, 16.867], [2.674, 2.605, 23.689], [7.921, 2.565, 21.729], [5.186, 1.191, 15.083], [0.774, 9.303, 14.735], [6.178, 7.854, 23.683], [7.925, 1.313, 23.313], [4.427, 10.34, 21.926], [2.676, 3.973, 22.213], [7.856, 3.961, 18.05], [4.569, 4.875, 18.274], [4.742, 10.4, 17.387], [0.662, 5.264, 17.242], [6.175, 9.226, 22.211], [9.675, 9.229, 22.199], [6.333, 5.357, 17.266], [1.589, 3.773, 16.012], [6.168, 1.612, 19.014], [4.426, 6.559, 23.31], [2.669, 7.857, 23.68], [9.668, 2.609, 23.691], [7.921, 7.814, 21.72], [0.795, 5.071, 19.242], [6.536, 6.517, 18.847], [9.677, 5.42, 23.733], [4.425, 5.088, 21.92], [9.866, 3.865, 20.082], [9.676, 7.86, 23.67], [4.435, 9.829, 19.242], [4.422, 2.561, 21.73], [2.674, 9.226, 22.205], [8.308, 5.836, 16.237], [9.487, 1.435, 19.248], [1.727, 7.235, 14.584], [6.113, 9.15, 20.066], [1.04, 8.34, 19.385], [9.677, 0.165, 23.731], [6.176, 5.413, 23.734], [9.8, 9.138, 20.103], [1.26, 2.664, 17.797], [7.847, 2.721, 19.562], [2.671, 0.163, 23.734], [8.085, 1.299, 16.831], [7.925, 5.092, 21.918], [0.928, 7.814, 21.716], [6.173, 2.606, 23.684], [9.674, 3.977, 22.214], [2.114, 6.503, 19.616], [0.408, 10.447, 13.162], [6.374, 3.575, 15.901], [9.632, 8.041, 15.138], [8.611, 3.454, 16.046], [7.625, 7.155, 14.942], [1.016, 10.497, 18.586], [2.709, 9.695, 15.259], [4.538, 3.305, 14.668], [4.918, 2.392, 12.687], [1.18, 8.038, 17.3], [3.134, 4.986, 15.546], [4.405, 6.544, 19.721], [2.611, 2.209, 15.144], [7.986, 7.927, 19.517], [2.615, 0.78, 16.891], [3.753, 0.455, 13.997], [8.814, 8.718, 17.596], [3.406, 7.201, 16.194], [5.715, 6.696, 15.847], [4.266, 2.502, 17.328]]}, "structure_after_r2SCAN": {"cell_angstrom": [10.5, 10.5, 29.0], "elements": "O Si O O O Si Si Si Si O O Si O O Si O O Si O O O Si O O O O O Si Si Si O O O O O Si O Si O Si O O O Si Si O O O Si Si O O Si O Si O O O O O O Si O O Si O O O O O O Si Hf O O Hf O Hf O Hf O O Hf O Hf O O O O O Hf Hf Hf O O Hf O O O Hf O Hf O Hf O O O O Hf Hf Hf Hf O Hf O O O Hf O O O O O Hf O Hf O O O O Hf O O O O Hf O O O O O Hf O O O O Y Mg O O Y O O O Y O Y Y Mg O Y O O", "tags": "0001011010000111101011011110001101000101110000011001111010000110010101112222112111222211111122212211222211112211122221122121221111122111212222111111111111111111111", "positions_angstrom": [[9.705, 2.914, 5.34], [5.353, 4.503, 6.751], [2.316, 9.972, 5.865], [6.135, 3.626, 10.623], [0.91, 6.389, 7.681], [9.237, 6.125, 11.943], [4.895, 9.346, 11.353], [0.956, 6.766, 6.082], [1.615, 6.771, 13.052], [6.154, 0.969, 7.947], [7.594, 1.298, 5.778], [10.492, 2.656, 8.491], [0.578, 3.699, 7.395], [7.79, 8.542, 10.3], [4.843, 2.706, 11.063], [1.597, 7.384, 9.994], [2.145, 9.926, 10.185], [9.18, 1.547, 6.117], [5.503, 10.006, 9.998], [6.654, 5.392, 6.372], [0.963, 3.66, 11.725], [2.43, 8.479, 10.842], [1.204, 1.643, 8.869], [10.587, 6.371, 12.74], [8.21, 7.265, 12.654], [3.909, 10.225, 12.194], [8.95, 4.523, 12.078], [7.882, 5.614, 7.377], [3.874, 9.891, 6.402], [2.011, 6.292, 8.867], [11.322, 3.881, 14.642], [6.514, 6.21, 10.084], [5.508, 2.968, 6.234], [2.518, 5.73, 12.235], [10.183, 0.298, 5.767], [0.75, 9.684, 6.331], [4.953, 0.424, 5.699], [7.84, 7.082, 9.646], [9.308, 1.839, 7.716], [2.25, 4.486, 11.226], [10.181, 0.075, 10.347], [3.594, 3.678, 11.317], [0.666, 5.363, 5.258], [6.073, 1.426, 6.381], [3.725, 6.947, 6.564], [9.153, 5.271, 6.533], [5.13, 4.514, 8.372], [2.048, 4.899, 9.659], [9.909, 3.342, 11.42], [10.303, 4.247, 6.074], [4.221, 5.457, 6.107], [9.823, 3.308, 9.804], [0.952, 0.08, 9.317], [8.642, 9.917, 12.384], [6.317, 4.699, 9.47], [3.804, 10.355, 7.966], [9.437, 1.945, 12.069], [2.442, 7.147, 5.628], [4.506, 8.368, 6.327], [0.769, 9.697, 7.964], [0.193, 8.203, 5.865], [7.705, 8.713, 11.901], [6.166, 8.884, 12.31], [7.91, 7.113, 8.028], [4.909, 0.551, 8.916], [1.841, 8.272, 12.383], [7.689, 4.542, 8.599], [4.401, 1.807, 9.784], [3.37, 6.848, 8.16], [3.996, 8.07, 10.844], [9.175, 6.433, 10.357], [9.901, 0.378, 11.933], [1.868, 6.702, 22.851], [1.86, 2.7, 21.283], [1.868, 5.225, 21.467], [5.366, 1.448, 22.863], [3.669, 9.291, 19.716], [6.857, 1.497, 16.442], [3.617, 5.552, 23.283], [1.99, 1.973, 19.223], [4.099, 1.345, 18.948], [10.936, 6.821, 18.575], [7.115, 4.112, 21.757], [7.118, 0.3, 23.29], [1.864, 1.445, 22.863], [8.864, 10.479, 21.469], [7.062, 3.955, 19.726], [3.399, 3.873, 19.568], [4.959, 8.199, 17.795], [1.125, 0.371, 15.738], [10.458, 0.174, 17.339], [5.327, 3.119, 18.845], [8.866, 6.701, 22.854], [5.362, 7.949, 21.276], [1.866, 10.48, 21.462], [10.988, 7.116, 16.369], [3.614, 2.742, 23.237], [8.861, 2.702, 21.277], [6.126, 1.24, 14.687], [1.456, 9.509, 14.331], [7.118, 7.991, 23.231], [8.865, 1.45, 22.861], [5.367, 10.476, 21.474], [3.616, 4.11, 21.761], [8.766, 4.081, 17.634], [5.466, 4.988, 17.862], [5.613, 10.499, 16.97], [1.635, 5.389, 16.836], [7.116, 9.363, 21.759], [10.615, 9.366, 21.747], [7.224, 5.482, 16.87], [2.466, 3.887, 15.61], [7.036, 1.696, 18.615], [5.366, 6.696, 22.858], [3.61, 7.994, 23.228], [10.608, 2.746, 23.239], [8.862, 7.951, 21.268], [1.74, 5.202, 18.82], [7.425, 6.613, 18.466], [10.617, 5.556, 23.281], [5.365, 5.225, 21.468], [10.818, 3.979, 19.636], [10.616, 7.997, 23.218], [5.38, 10.003, 18.854], [5.362, 2.698, 21.278], [3.614, 9.362, 21.753], [9.237, 6.02, 15.889], [10.392, 1.55, 18.895], [2.0, 7.068, 14.587], [7.062, 9.274, 19.618], [1.963, 8.462, 18.993], [10.617, 0.302, 23.279], [7.116, 5.55, 23.282], [10.7, 9.279, 19.644], [2.149, 2.808, 17.404], [8.74, 2.813, 19.116], [3.611, 0.3, 23.282], [8.988, 1.429, 16.507], [8.865, 5.229, 21.466], [1.868, 7.951, 21.265], [7.113, 2.742, 23.232], [10.614, 4.114, 21.762], [3.05, 6.64, 19.187], [0.639, 10.618, 12.9], [7.282, 3.739, 15.477], [10.345, 8.366, 14.765], [9.48, 3.571, 15.638], [8.418, 7.492, 14.835], [1.913, 10.648, 18.214], [3.492, 9.631, 14.943], [5.381, 3.4, 14.416], [5.225, 2.163, 12.496], [2.098, 8.231, 16.957], [4.008, 5.05, 15.092], [5.321, 6.689, 19.291], [3.454, 2.235, 14.83], [8.93, 7.98, 19.061], [3.435, 0.838, 16.563], [4.508, 0.671, 13.692], [9.692, 8.833, 17.169], [4.242, 7.532, 15.851], [6.591, 6.904, 15.568], [5.208, 2.626, 16.861]]}, "run_times": ["melt and quench of 2 cells with the learned potential PET-MAD, 64 runs (163 atoms): 2,088 to 6,359 s each on 4 vCPUs (AMD EPYC, Intel Xeon).", "r²SCAN relaxation, 127 runs (163 atoms): 118 to 863 s each on 16 vCPUs (AMD EPYC, Intel Xeon).", "HSE06 single point, 4 runs (163 atoms): 732 to 803 s each on 16 vCPUs (AMD EPYC, Intel Xeon)."]}